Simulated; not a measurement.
{"formula": "TiNb3O6", "space_group": "R-3", "property": "Seebeck coefficient against doping and temperature", "of": {"carriers": "holes"}, "method": {"name": "Boltzmann equation at a constant relaxation time, on r²SCAN+U's bands with spin–orbit coupling", "program": "The DFT code and BoltzTraP2 26.3.1", "known_error": "In our tests on 18 doped crystals with gaps under 1 eV in r²SCAN, it missed 76 measured coefficients by 24 μV/K in the median, and nine in ten by under 100."}, "notes": ["BoltzTraP2 interpolated the bands from 121 k-points that symmetry leaves distinct, and misses further points near the edges by about 1 meV.", "Each mass is that of one parabolic band with as many holes and the same conductivity or Seebeck coefficient. Those are of the holes alone, and count the undoped crystal's own among them.", "The values without an axis are for grains of all orientations side by side.", "While one sign of carrier conducts, the coefficient depends on how the relaxation time changes with energy, and not on its length. The second set of values has scattering in proportion to the density of states, which in doped crystals missed measurements by more, nearly always falling short, and sometimes had the wrong sign.", "The highest power factor is sought among the dopings of 10¹⁷ to 10²¹ per cm³ that give the coefficient the carriers' own sign, and leave the Fermi level within 0.5 eV of the gap.", "Doping only moves the Fermi level in the static crystal's bands, which is crude at 10²¹ per cm³. Phonon drag and polarons are left out, and whether the crystal can be so doped or so heated isn't calculated.", "The remaining notes are on the crystal's structure and ground state.", "In our tests on oxides, the gap in r²SCAN with a U missed measured ones by 0.5 eV on average, and was about as often too wide as too narrow."], "caution": "Some of these results are doubtful; see the notes after them.", "structure": {"cell": {"a": 7.933, "c": 14.421}, "sites": [["Ti", "6c", 0, 0, 0.2266], ["Nb", "18f", 0.0215, 0.2169, 0.4223], ["O", "18f", 0.0271, 0.2063, 0.6732], ["O", "18f", 0.0768, 0.2377, 0.1666]], "relaxed_in": "r²SCAN+U (U = 1.4 eV on Ti)", "starting_structure": "a calculated one from the Materials Project"}, "values": {"net_doping_per_cm3": [1e+18, 1e+19, 1e+20, 1e+21], "seebeck_coefficient_microvolt_per_K": {"300 K": [669, 471, 274, 98], "600 K": [509, 531, 337, 140], "900 K": [119, 264, 352, 161]}, "seebeck_coefficient_with_scattering_by_density_of_states_microvolt_per_K": {"300 K": [633, 435, 239, 67], "600 K": [558, 499, 303, 111], "900 K": [182, 299, 327, 135]}, "seebeck_coefficient_by_axis_microvolt_per_K": {"a": {"300 K": [670, 472, 275, 100], "600 K": [558, 534, 338, 141], "900 K": [195, 318, 355, 161]}, "c": {"300 K": [664, 465, 266, 73], "600 K": [133, 507, 322, 128], "900 K": [-249, -82, 326, 169]}}, "conductivity_over_relaxation_time_1e18_per_ohm_m_s": {"300 K": [0.0092, 0.092, 0.92, 8.7], "600 K": [0.012, 0.082, 0.81, 7.4], "900 K": [0.13, 0.15, 0.67, 6.0]}, "conductivity_over_relaxation_time_by_axis_1e18_per_ohm_m_s": {"a": {"300 K": [0.013, 0.13, 1.2, 12], "600 K": [0.016, 0.11, 1.1, 10], "900 K": [0.16, 0.19, 0.93, 8.2]}, "c": {"300 K": [0.0026, 0.026, 0.26, 2.2], "600 K": [0.004, 0.021, 0.2, 1.7], "900 K": [0.065, 0.059, 0.17, 1.4]}}, "undoped_seebeck_coefficient_microvolt_per_K": {"600 K": 131, "900 K": 99}, "undoped_seebeck_coefficient_with_scattering_by_density_of_states_microvolt_per_K": {"600 K": 305, "900 K": 165}, "undoped_seebeck_coefficient_by_axis_microvolt_per_K": {"a": {"600 K": 242, "900 K": 177}, "c": {"600 K": -378, "900 K": -265}}, "undoped_conductivity_over_relaxation_time_1e18_per_ohm_m_s": {"600 K": 0.0081, "900 K": 0.13}, "undoped_conductivity_over_relaxation_time_by_axis_1e18_per_ohm_m_s": {"a": {"600 K": 0.0099, "900 K": 0.16}, "c": {"600 K": 0.0043, "900 K": 0.067}}, "undoped_carriers_of_each_sign_per_cm3": {"600 K": 5.8e+17, "900 K": 1.1e+19}, "fermi_level_below_the_valence_band_top_eV": {"300 K": [-0.14, -0.08, -0.02, 0.08], "600 K": [-0.32, -0.21, -0.09, 0.05], "900 K": [-0.35, -0.32, -0.18, 0.02]}, "conductivity_mass_in_electron_masses": {"300 K": [3.1, 3.1, 3.1, 3.2], "600 K": [3.5, 3.5, 3.5, 3.8], "900 K": [4.2, 4.2, 4.3, 4.7]}, "seebeck_mass_in_electron_masses": {"300 K": [3.9, 3.9, 3.8, 3.5], "600 K": [3.2, 3.2, 3.2, 2.8], "900 K": [2.6, 2.6, 2.6, 2.3]}, "highest_power_factor_over_relaxation_time_1e10_W_per_m_K2_s": {"300 K": 9.6, "600 K": 16, "900 K": 16}, "doping_at_that_power_factor_per_cm3": {"300 K": 4e+20, "600 K": 6e+20, "900 K": 7e+20}, "seebeck_coefficient_at_that_power_factor_microvolt_per_K": {"300 K": 154, "600 K": 180, "900 K": 192}, "gap_of_these_bands_eV": 0.76}, "ground_state": {"method": "r²SCAN+U", "program": "dft", "energy_above_hull_meV_per_atom": 0, "magnetic_order": "none"}, "notes_on_the_results": {"notes": ["The undoped crystal's own electrons and holes change the coefficient by 10 μV/K or more up to 10¹⁸ per cm³ at 600 K and up to 10²⁰ at 900 K, and the second set's often at heavier doping and lower temperature too. Those values hang on the gap, and on giving electrons and holes the same relaxation time. HSE06 gives these bands a gap of 1.36 eV.", "The bands have a gap of 0.76 eV, against a gap of 0.76 eV without spin–orbit coupling.", "Within 0.3 eV of their top, the valence bands have maxima at Γ (one valley).", "The undoped values hang on the gap, and the coefficient above all on the assumption that electrons and holes have the same relaxation time. At 300 K the gap is too wide for the sums to give them."]}, "run_times": {"this_property": ["r²SCAN+U+SOC single point with band energies, 2 runs (20 atoms, 80 k-points): 2.9 min (bands at 30 k-points) and 10 min (bands at 131 k-points) on 16 vCPUs (AMD EPYC).", "BoltzTraP2, band interpolation and Boltzmann transport (20 atoms, 13 bands, 121 irreducible k-points): 4 s on 4 vCPUs (Intel Xeon).", "BoltzTraP2, band interpolation and search for valleys (20 atoms, 13 bands, 121 irreducible k-points): 2 s on 4 vCPUs (Intel Xeon).", "Together these used 3.5 vCPU-hours."]}}